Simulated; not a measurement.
{"material": "amorphous Al₆₁Zr₃₂Nb₇ oxide", "nominal_atomic_percent": {"Al": 22.34, "Nb": 2.56, "O": 63.37, "Zr": 11.72}, "how_its_cells_were_made": "The learned potential PET-MAD-S 1.6 cooled 6 melts of about 100 atoms (starting temperature 3500 to 4000 K) at 76 to 88 K/ps, with its pressure corrected to DFT's, to 45% of their starting temperature, and then to 300 K in a few ps. VASP, in r²SCAN+rVV10 without spin, then relaxed each glass's atoms and volume at 0 K. Springs kept the hot anions from pairing. So fast a quench leaves more disorder than a real glass has, and the composition may really crystallise or unmix.", "cell": "Number 3 of 6. One cell's values scatter about the glass's.", "atoms_in_the_cell": {"Al": 23, "Nb": 3, "O": 66, "Zr": 12}, "structure": {"method": "A learned potential's quench, last relaxed in r²SCAN+rVV10 by our DFT code.", "cubic_cell_side_angstrom": 10.56, "positions_angstrom": {"Al": [[5.86, 2.64, 2.27], [6.68, 4.78, 7.12], [7.05, 5.28, 4.07], [3.39, 4.48, 6.18], [9.16, 2.06, 2.55], [3.64, 7.07, 0.43], [5.35, 2.03, 9.85], [2.07, 4.13, 3.43], [5.25, 10.54, 3.98], [0.13, 10.14, 1.09], [7.91, 3.49, 9.2], [9.09, 4.75, 1.54], [4.41, 4.59, 8.58], [6.36, 7.94, 8.39], [4.5, 9.88, 9.5], [1.34, 8.07, 2.51], [3.31, 3.76, 0.53], [4.44, 5.4, 3.13], [6.01, 7.34, 5.45], [5.25, 10.17, 6.64], [7.81, 10.42, 2.41], [3.22, 7.48, 7.85], [9.1, 7.65, 1.44]], "Nb": [[2.39, 9.37, 5.1], [9.61, 6.68, 7.61], [0.7, 2.64, 10.53]], "O": [[6.02, 4.34, 2.81], [0.27, 7.94, 8.54], [4.15, 8.86, 0.5], [6.2, 4.45, 8.98], [2.09, 7.84, 4.08], [7.87, 4.29, 0.35], [8.11, 9.13, 1.23], [10.5, 8.5, 0.49], [8.16, 7.57, 8.29], [6.07, 9.85, 2.53], [3.29, 4.88, 4.52], [2.46, 2.13, 0.99], [2.26, 8.43, 6.75], [8.69, 0.4, 6.55], [9.37, 2.07, 4.24], [4.93, 4.0, 6.89], [1.13, 0.65, 7.11], [9.53, 0.48, 1.99], [4.6, 8.62, 8.05], [5.88, 7.02, 9.9], [4.72, 1.51, 2.94], [7.21, 4.17, 5.46], [10.42, 5.41, 6.22], [0.19, 5.54, 8.76], [2.75, 10.43, 9.02], [5.12, 0.72, 8.21], [8.23, 9.91, 4.01], [1.62, 9.78, 1.97], [6.06, 6.57, 7.06], [3.56, 10.05, 3.64], [5.49, 6.18, 4.31], [9.87, 6.11, 0.86], [7.12, 1.87, 9.89], [9.94, 7.88, 6.03], [4.65, 0.68, 0.18], [7.75, 7.02, 4.95], [0.84, 10.28, 4.72], [10.15, 7.78, 2.94], [5.28, 8.93, 5.23], [4.83, 6.61, 1.74], [3.91, 2.93, 9.16], [2.67, 7.38, 9.49], [6.84, 9.37, 7.17], [9.83, 2.7, 6.47], [6.4, 9.47, 9.68], [0.72, 5.21, 3.48], [3.29, 4.4, 2.18], [8.62, 5.09, 3.24], [0.64, 0.66, 10.39], [7.4, 1.76, 2.45], [1.57, 4.33, 0.12], [4.03, 5.27, 10.25], [9.7, 3.07, 9.38], [1.64, 2.49, 3.81], [9.35, 10.29, 9.02], [3.27, 5.7, 7.53], [2.1, 6.99, 1.36], [7.47, 2.47, 7.6], [8.42, 4.91, 7.88], [5.2, 3.21, 0.71], [7.44, 6.76, 1.46], [3.59, 0.22, 6.17], [1.47, 2.53, 8.8], [6.12, 0.82, 5.36], [2.12, 3.21, 6.5], [10.0, 3.21, 1.56]], "Zr": [[6.21, 8.41, 0.99], [8.41, 9.17, 5.71], [0.85, 6.74, 10.25], [3.37, 0.42, 1.73], [7.64, 0.4, 8.5], [9.98, 6.26, 4.39], [0.6, 1.7, 5.24], [3.02, 1.48, 7.76], [6.13, 5.32, 0.46], [0.72, 9.97, 8.6], [0.25, 3.82, 7.66], [7.82, 2.11, 5.69]]}}, "density": {"method": "The volume that VASP's r²SCAN+rVV10 gave after the learned potential's quench.", "known_error": "It was 4% from the measured density (root mean square) in 45 oxide glasses and dense films.", "g_per_cm3": 4.3}, "thermal_conductivity": {"method": "Calculated by the harmonic theory of Allen and Feldman, in r²SCAN+rVV10 without spin, by our plane-wave PAW DFT code. That relaxed the cell's atoms again at its volume, to 0.003 eV/Å, and found its force constants by perturbation theory, at 500 eV and Γ. They were interpolated to 4×4×4 wavevectors, with the long-ranged forces of the Born charges. A mode's diffusivity sums its couplings to the others by the heat flux, and we gave that sum's delta function a Gaussian's standard deviation of 1.3 meV, which is four spacings of the lower half of the modes. The modes have Bose–Einstein statistics, and the structure is frozen at every temperature. Anharmonicity, the long free paths of sound waves, any electrons' heat and a film's interfaces are left out.", "known_error": "It usually reads low, and it failed its check on films. For about 55 bulk oxide glasses at room temperature, it gave a median 0.8 of the measured value, and 0.65 to 1.1 for eight in ten. About a quarter of those were measured as diffusivities, which we multiplied by our own heat capacities. For 19 oxide and nitride films the median was 0.8 too, but that range was 0.5 to 1.6, and it predicted the changes between one laboratory's films no better than assuming none. In–Zn and In–Ga–Zn oxides read 0.45 to 0.75, and no oxide of Hf or Zr could be checked. Other temperatures are nearly unchecked, and the cold values can be much lower still, as Si₃N₄'s was at 100 K.", "cautions": ["Some of these results are doubtful; see the notes after them."], "at_300_k_w_per_m_k": 1.2, "along_x_y_and_z_at_300_k_w_per_m_k": [1.21, 1.21, 1.19], "by_temperature_w_per_m_k": {"100 K": 0.507, "150 K": 0.76, "200 K": 0.955, "250 K": 1.1, "300 K": 1.2, "400 K": 1.34, "500 K": 1.41, "600 K": 1.46}, "notes_on_the_results": {"cautions": ["In this cell, some interpolated modes away from Γ are imaginary, and are left out."]}}, "dielectric_response": {"method": "Perturbation theory in r²SCAN+rVV10 by our DFT code, on a shifted 2×2×2 mesh, with the ions' part from the harmonic modes at Γ. One soft mode can dominate that part in a cell.", "known_error": "These weren't themselves checked against measurements. In 356 oxide cells both constants were a median 2% above those of a method in VASP, whose static constant erred by about 25% against measured oxides. That one was 1.6 to 1.8 times too high for five of nine films with much La or Zr, and only 0.4 to 0.6 of the four highest measured constants, those of Nb₂O₅, SrTa₂O₆, LaLuO₃ and a bismuth borate.", "electronic_dielectric_constant": 3.72, "static_dielectric_constant": 15.1, "mean_born_charges_e": {"Al": 3.02, "Nb": 5.47, "O": -2.17, "Zr": 4.79}}, "run_times": ["r²SCAN+rVV10 relaxation, perturbation theory with a field and Allen–Feldman sums in our DFT code (104 atoms): 423 s on 16 vCPUs (AMD EPYC)."]}